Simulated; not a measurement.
{"formula": "Ag4MnSb2S6", "space_group": "P2_1/c", "property": "lattice thermal conductivity", "of": {"temperature_K": 600}, "method": {"name": "the phonons' Boltzmann equation with three-phonon, four-phonon and isotope scattering but none by spins, and wave-like tunnelling between branches, on forces from r²SCAN", "program": "The DFT code, phono3py 4.13 and FourPhonon 1.3, with our own scripts for the force constants", "known_error": "In our tests near 300 K, some in PBEsol, crystals that were too anharmonic for this method or had imaginary modes came out at 0.3 to 4 times the measured value."}, "notes": ["The forces are those of the antiferromagnetic state that was calculated, at 0 K. Heat that the spins carry is left out, and so is their scattering of phonons. That scattering would lower the lattice's part, above all where the spins are disordered. In our test at 300 K, MnF₂, MnO and MnTe, and NiO and Fe₂O₃ with a U, came out at 0.7 to 1.4 times their measured conductivities, but Cr₂O₃ at 3.4 times.", "An element's sites are numbered in the order in which the structure lists them.", "Wavevectors q are in the reciprocal axes of the conventional cell.", "The values leave out spin–orbit coupling.", "The remaining notes are on the crystal's structure and ground state.", "r²SCAN can choose the wrong magnetic order, or give one to a crystal that really has none."], "caution": "Some of these results are doubtful; see the notes after them.", "structure": {"cell": {"a": 6.667, "b": 8.03, "c": 12.294, "beta": 120.91}, "sites": [["Ag", "4e", 0.2491, 0.2009, 0.3198], ["Ag", "4e", 0.2595, 0.5336, 0.022], ["Mn", "2a", 0, 0, 0], ["Sb", "4e", 0.3436, 0.6548, 0.3116], ["S", "4e", 0.101, 0.592, 0.7236], ["S", "4e", 0.2591, 0.2374, 0.6039], ["S", "4e", 0.3463, 0.6747, 0.514]], "relaxed_in": "r²SCAN", "starting_structure": "a measured one from the Crystallography Open Database"}, "values": {"conductivity_W_per_m_K": null}, "ground_state": {"method": "r²SCAN", "program": "dft", "energy_above_hull_meV_per_atom": 17, "magnetic_order": "antiferromagnetic"}, "notes_on_the_results": {"notes": ["The conductivity isn't settled, since in displacements as large as thermal motion's at 600 K the cubic forces are 33.8% of the harmonic ones, and we trust force constants of the lattice at rest only up to 30%. The fitted force constants give no imaginary phonon.", "Its phonons' widths are on average 30.2% of their frequencies, counting none as over 100%, where we trust this perturbation theory only up to 8%. Without four-phonon scattering, whose calculated rates are unsure once they are so high, the mean width would be 11.2%. The solution itself came to 0.32 W/(m K), as a mean over directions. That and the figures below may be far off, and count as no values. In our tests, crystals that were too anharmonic mostly came out at 0.4 to 0.9 times their measured conductivities, but CuI at 4 times. The force constants were fitted to the forces in 70 randomly displaced supercells, with Born charges found by perturbation theory with PBEsol+U, on the crystal as relaxed in that, with a U of 3.9 eV on Mn.", "By direction, the solution came to 0.30 W/(m K) along a, 0.36 along b and 0.30 along c, and its principal values are 0.30, 0.31 and 0.36. The lowest lies 17° from c.", "The heat capacity is 1.88 MJ/(m³ K). In displacements as large as classical thermal motion's, the cubic forces are 34% of the harmonic ones. The strongest bonds set that figure, which says little of a loosely held atom. Over all the modes, most of which carry little heat, the phonons' widths are on average 30.2% of their frequencies, and would be 11.2% without four-phonon scattering. Four-phonon collisions make 31% of the scattering of those that carry the heat.", "Half of the heat is carried by phonons below 23 cm⁻¹, and nine tenths below 187, in a spectrum that reaches 343. Half is carried by free paths of over 1.9 nm, in modes that hold 0.44% of the heat capacity. Half is carried by phonons that are faster than 1.4 km/s, and half by those that live longer than 1.4 ps. These medians follow whichever modes still carry the heat, so more scattering can raise them.", "By frequency, in steps of 50 cm⁻¹ from zero, the shares of the heat are 62, 14, 11, 5, 2 and 2%, with 4% above 300. By branch, counted from the lowest at each wavevector, the first 6 carry 27, 24, 8, 1, 1 and 0%, and the other 72 together 40%.", "These are the 8 modes with the largest shares of the heat on this mesh of 245 wavevectors, each with its number of equivalent wavevectors, its frequency, speed and lifetime, and their joint share: branch 1 at q = (0, 0, 1/5), ×2, 12 cm⁻¹, 1.8 km/s, 12 ps, 5.1%; branch 3 at q = (0, 0, 1/5), ×2, 19 cm⁻¹, 2.7 km/s, 4.6 ps, 4.4%; branch 1 at q = (1/7, 0, 0), ×2, 14 cm⁻¹, 1.5 km/s, 12 ps, 4.0%; branch 2 at q = (1/7, 1/7, −1/5), ×4, 20 cm⁻¹, 1.9 km/s, 4.4 ps, 3.9%; branch 1 at q = (0, 1/7, 1/5), ×4, 14 cm⁻¹, 1.5 km/s, 5.7 ps, 3.0%; branch 2 at q = (0, 1/7, 1/5), ×4, 16 cm⁻¹, 1.9 km/s, 3.6 ps, 2.8%; branch 2 at q = (0, 1/7, 0), ×2, 12 cm⁻¹, 1.8 km/s, 6.8 ps, 2.8%; branch 2 at q = (1/7, 1/7, 0), ×4, 22 cm⁻¹, 1.9 km/s, 3.0 ps, 2.6%. The modes nearest Γ also stand for the longer waves that the mesh misses, so their shares, and those of the lowest frequencies, depend on the mesh. The four-phonon rates are sampled at random, so the lifetime and share of a mode that is scattered mostly that way can be far off.", "It would be 21% higher without four-phonon scattering, the same with one isotope of each element, and the same by relaxation times. Tunnelling between modes gives 76% of it, or 0.24 W/(m K), which is left out of the shares of the heat above. Our own correction for the longest sound waves, which phono3py's mesh samples poorly, gives 4% of the conductivity. In grains of 100 nm, whose walls scatter every phonon, it is 0.32 W/(m K), or 100% as much. That includes 0.24 W/(m K) of tunnelling, which was calculated again with the walls' scattering added to the modes' widths. Of the heat in those grains, tunnelling aside, half is carried below 24 cm⁻¹ and nine tenths below 191, and the lowest three branches carry 56%. With tunnelling, the conductivity within such a grain is 0.30 W/(m K) along a, 0.36 along b and 0.29 along c. Tunnelling isn't calculated again for the mean values without four-phonon scattering and with one isotope of each element, but is held at 0.24 W/(m K).", "By the fitted force constants, the lowest optical mode at Γ is 32 cm⁻¹, with 96% of its kinetic energy on Ag (62% on Ag2 and 34% on Ag1); and the lowest mode of the waves that double the cell, at q = (0, 0, 1/2), is 26 cm⁻¹, with 68% of its kinetic energy on Ag (37% on Ag1 and 31% on Ag2), 17% on Sb and 12% on S. Under 40 cm⁻¹ the fit can be off by tens of cm⁻¹, and can hide a weak instability. A mode can be low because its atoms are heavy, so these shares needn't show which atom is held most loosely.", "At 600 K its phonons are strongly damped. Heat then also shifts their frequencies, which is left out, and can change the value by a third or more.", "A separate calculation of its harmonic spectrum, by frozen waves, found no imaginary mode at its own wavevectors.", "The remaining notes are on the crystal's structure and ground state.", "Without a U, the gap in r²SCAN of a compound with moments on an open d shell can be several times too narrow."]}, "run_times": {"this_property": ["Drawing of randomly displaced supercells: 2 s on 4 vCPUs (Intel Xeon).", "r²SCAN single point, 74 runs (spin-polarised): from 33 s (78 atoms, 4 k-points) to 3.2 min (130 atoms, 9 k-points) on 16 vCPUs (AMD EPYC), summing to 1.7 h.", "PBEsol+U single point, 2 runs (26 atoms, spin-polarised): 15 s (24 k-points) and 50 s (72 k-points) on 16 vCPUs (AMD EPYC).", "PBEsol+U relaxation (26 atoms, 24 k-points, spin-polarised, 8 steps): 34 s on 16 vCPUs (AMD EPYC).", "PBEsol+U single point with band energies, 3 runs (26 atoms, 72 k-points, spin-polarised): from 34 s (bands at 15 k-points) to 73 s (bands at 80 k-points) on 16 vCPUs (AMD EPYC), summing to 2.9 min.", "PBEsol+U DFPT permittivity and Born charges with their ground state (26 atoms, 54 k-points, 360-point k-mesh for the field's response in a reduced basis, spin-polarised): 25 min on 32 vCPUs (Intel Xeon).", "phono3py and FourPhonon, phonon Boltzmann transport with three-phonon scattering and randomly sampled four-phonon processes, after a fit of force constants to given forces (26 atoms, 245 three-phonon q-points): 7.8 min on 16 vCPUs (AMD EPYC).", "Together these used 44 vCPU-hours."]}}